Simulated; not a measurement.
{"formula": "Cs2WBrF6", "space_group": "C2/m", "property": "orbital make-up of the electronic states", "method": {"name": "r²SCAN+U (U = 3 eV on W), with Löwdin's projections of the states", "program": "our DFT code", "known_error": "In our tests on eleven compounds of Cr to Ni, VASP's U, which acts on other orbitals than our DFT code's, gave the d states 1 to 9 points more of the valence edge, in one made the lowest empty state another band's, and moved the d states' centre up by up to 0.4 eV and the anion's p down by up to 0.6 in the five where those were compared, while another choice of orbitals often changes a share by 10 to 60% of itself."}, "notes": ["Our DFT code projects the states on free atoms' orbitals, made orthogonal by Löwdin's method, and our own script averages over energy, so counts and shares are approximate.", "A shell's centre is the mean energy of the middle 80% of its filled states, over all its element's atoms, and its marks are the means around their 10% and 90% points. Its count includes its share of the bonds, so a formally empty shell has one too.", "What a shell has below the lowest energy that is counted, as in the 2s bands of N, O and F, is left out, so its count can be short.", "Energies are from the valence-band top, and states are counted down to −12 eV, or −17 for Cs 5p. A shell may have gaps between its marks, so its centre is a mean and needn't be a level. Weight in a distant band can pull a mark far out, and the centre too.", "The U lowers the filled states of the shell that it acts on and raises the empty ones, so these figures depend on its size.", "The shares of the highest filled and the lowest empty state are means over any states that are degenerate with them. Those within 0.3 eV can differ, since a flatter band nearby can outweigh that state.", "The rest of the states lies in shells that aren't named, such as most elements' outer s, or in no orbital, as between the atoms. Most metals' empty p shells aren't projected on, so their neighbours' counts and shares take in part of that weight.", "The empty d shell of Cs isn't projected on, so the other atoms' shares take in part of that weight.", "These states are calculated without spin–orbit coupling, which would split Br 4p, Cs 5p and W 5d.", "The remaining notes are on the crystal's structure and ground state.", "The gap in r²SCAN+U may be too narrow, but a U on Mo or W can also open a gap in a crystal that is really a metal.", "The magnetic orders were compared without spin–orbit coupling, which is strong on W, and can change which is lowest.", "r²SCAN+U can choose the wrong magnetic order, or give one to a crystal that really has none.", "A U can give moments to a compound with one d electron that really has none, as it does the metal SrVO₃, and VO₂, whose ions really pair."], "caution": "The crystal's structure or ground state is in some doubt; see the notes after the results.", "values": {"filled_shells": {"Cs 5p": {"electrons_per_atom": 6.0, "centre_eV": -6.97, "lower_mark_eV": -7.4, "upper_mark_eV": -6.1}, "W 5d": {"electrons_per_atom": 2.9, "centre_eV": -5.92, "lower_mark_eV": -7.6, "upper_mark_eV": -0.1}, "Br 4p": {"electrons_per_atom": 5.8, "centre_eV": -0.35, "lower_mark_eV": -0.5, "upper_mark_eV": -0.2}, "F 2p": {"electrons_per_atom": 5.5, "centre_eV": -5.14, "lower_mark_eV": -7.2, "upper_mark_eV": -4.1}}, "shares_within_0.3_eV_of_the_valence_band_top_percent": {"Br 4p": 67, "W 5d": 18, "F 2p": 13, "the rest": 3}, "shares_within_0.3_eV_of_the_conduction_band_bottom_percent": {"W 5d": 71, "F 2p": 25, "the rest": 4}, "shares_of_the_highest_filled_state_percent": {"Br 4p": 39, "W 5d": 34, "F 2p": 26, "the rest": 2}, "shares_of_the_lowest_empty_state_percent": {"W 5d": 72, "F 2p": 23, "the rest": 5}, "other_spins_edge_below_the_valence_band_top_eV": 0.14, "other_spins_edge_above_the_conduction_band_bottom_eV": 0.48, "top_and_bottom_have_opposite_spins": false}, "structure": {"cell": {"a": 10.917, "b": 5.658, "c": 8.205, "beta": 112.33}, "sites": [["Cs", "4i", 0.2245, 0, 0.6851], ["W", "2a", 0, 0, 0], ["Br", "2d", 0, 0.5, 0.5], ["F", "4i", 0.1115, 0, 0.248], ["F", "8j", 0.1108, 0.2287, 0.9591]], "relaxed_in": "r²SCAN+U (U = 3 eV on W)", "starting_structure": "a calculated one from the Alexandria database"}, "ground_state": {"method": "r²SCAN+U", "program": "our DFT code", "energy_above_hull_meV_per_atom": 25, "magnetic_order": "ferromagnetic", "kind_of_order_is_decided_in_this_method": false}, "notes_on_the_results": {"notes": ["The highest energy at which Cs 5p holds most of the states is −6.78 eV, with no empty range between that and the next filled states.", "The remaining notes are on the crystal's structure and ground state.", "The crystal's relaxation began in space group P-1 with 10 atoms in the primitive cell, and ended within 0.03 Å of the higher symmetry of space group C2/m.", "The magnetic order is undecided, since the lowest states are too close to rank with confidence.", "The electrons with a U may settle in several states, and this is the lowest that a search found in this cell."]}, "run_times": {"this_property": ["Our DFT code, r²SCAN+U single point with density of states (10 atoms, 100 k-points, 968-point k-mesh for the density of states, spin-polarised): 2.5 min on 16 vCPUs (Intel Xeon)."]}}